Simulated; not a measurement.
{"formula": "ZnSbO2Br", "space_group": "P2_1/m", "property": "spin–orbit splittings at the band edges", "method": {"name": "r²SCAN with spin–orbit coupling", "program": "dft", "known_error": "In our tests on 11 semiconductors with no atom heavier than tellurium, r²SCAN's split-off energies were typically 5% under the measured ones (in Carrier and Wei, arXiv:cond-mat/0403409), while its gaps are usually too narrow, and its spin splittings have had only one test against measurement (Sakano et al., arXiv:1205.3005)."}, "notes": ["The bands, and so the gap, were made self-consistent with spin–orbit coupling, with no atom moved.", "The crystal has an inversion, which with time reversal keeps every level twofold, so no band's spins are split.", "Coordinates of k are in the reciprocal axes of the conventional cell.", "The remaining notes are on the crystal's structure and ground state.", "The gap in r²SCAN+rVV10 is typically 20 to 30% too narrow, by our tests."], "structure": {"cell": {"a": 6.643, "b": 4.024, "c": 6.978, "beta": 91.06}, "sites": [["Zn", "2e", 0.1046, 0.25, 0.1276], ["Sb", "2e", 0.1757, 0.25, 0.62], ["O", "2e", 0.006, 0.25, 0.8559], ["O", "2e", 0.9532, 0.25, 0.399], ["Br", "2e", 0.4482, 0.25, 0.2175]], "relaxed_in": "r²SCAN+rVV10", "starting_structure": "a calculated one from the Alexandria database"}, "values": {"r²SCAN_gap_without_the_coupling_eV": 2.91, "r²SCAN_gap_with_the_coupling_eV": 2.88, "valence_top_at": "zone-boundary point k = (0.5, 0, −0.5)", "conduction_bottom_at": "zone-boundary point k = (0, 0, 0.5)", "valence_spin_splitting_meV": 0, "valence_spin_splitting_coefficient_α_eV_Å": 0, "conduction_spin_splitting_meV": 0, "conduction_spin_splitting_coefficient_α_eV_Å": 0}, "ground_state": {"method": "r²SCAN+rVV10", "program": "dft", "energy_above_hull_meV_per_atom": 32, "magnetic_order": "none"}, "notes_on_the_results": {"notes": ["Without the coupling, neither edge is a threefold level that lies clear of the other bands, so no split-off energy is given."]}, "run_times": {"this_property": ["r²SCAN single point, 2 runs (10 atoms): 7 s (48 k-points) and 15 s (216 k-points) on 4 vCPUs (Intel Xeon).", "r²SCAN single point with band energies (10 atoms, 48 k-points, bands at 121 k-points): 10 s on 16 vCPUs (Intel Xeon).", "r²SCAN single point with band energies, 2 runs (10 atoms, 48 k-points): 8 s (bands at 11 k-points) and 10 s (bands at 52 k-points) on 4 vCPUs (Intel Xeon).", "r²SCAN+SOC single point with band energies (10 atoms, 48 k-points, with a search for the band edges over many further k-points): 8 s on 16 vCPUs (Intel Xeon).", "Together these used 7.5 vCPU-minutes."]}}